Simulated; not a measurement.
{"formula": "Sc2PdGa", "space_group": "P4/mmm", "property": "relaxed structure and formation energy", "method": {"name": "r²SCAN", "program": "dft", "known_error": "On alloys and other crystals with few anions or none in our tests, it missed measured formation enthalpies by 0.05 eV per atom and volumes by 1.5% on average. Its competing phases and elements may have used one too. Put on one zero, their energies agreed within 0.13 meV per atom in nine of ten, but about one magnetic run in fifty ended in another state."}, "notes": ["A learned potential took the relaxation's first steps, and DFT finished it. No distortion of lower symmetry was looked for, except any that an order of spins or orbitals brings, so the crystal may be unstable against one.", "The hull is built from a list of measured and predicted phases of these elements, in the same method. Most of those were relaxed by a learned potential and then loosely by DFT, which in a few left the potential's cell as it was.", "In our tests the cohesive energies of 22 transition metals missed by 0.4 eV per atom on average, and a compound carries its elements' errors in proportion.", "The states at the Fermi level are averaged over about 0.1 eV.", "The formation energy is relative to hcp Sc (ferromagnetic in r²SCAN, unlike the real metal; the moments lower that metal by about 40 meV per Sc atom), fcc Pd (ferromagnetic in r²SCAN, unlike the real metal; the moments lower that metal by about 10 meV per Pd atom) and α-Ga."], "structure": {"cell": {"a": 3.339, "c": 6.561}, "sites": [["Sc", "2g", 0, 0, 0.2444], ["Pd", "1c", 0.5, 0.5, 0], ["Ga", "1d", 0.5, 0.5, 0.5]], "relaxed_in": "r²SCAN", "before_relaxation": {"source": "a calculated one from the Open Quantum Materials Database", "space_group": "P4/mmm", "cell": {"a": 3.353, "c": 6.593}, "sites": [["Sc", "2g", 0, 0, 0.2448], ["Pd", "1c", 0.5, 0.5, 0], ["Ga", "1d", 0.5, 0.5, 0.5]]}}, "values": {"formation_energy_eV_per_atom": -0.791, "energy_above_hull_meV_per_atom": 4, "cohesive_energy_eV_per_atom": 4.54, "band_gap_eV": 0.0, "states_at_fermi_level_per_eV_per_atom": 0.47, "unenhanced_sommerfeld_coefficient_mJ_per_K2_per_mol_of_atoms": 1.1, "density_g_per_cm3": 6.04, "volume_Å3_per_atom": 18.29, "magnetic_order": "none", "dimensions_of_bonding": 3, "is_polar": false, "nearest_neighbours_Å": {"Sc–Pd": 2.85, "Sc–Ga": 2.9}, "neighbours": {"Sc": "4 Pd at 2.85 Å, 4 Ga at 2.90 Å and 6 Sc (1 at 3.21, 4 at 3.34 and 1 at 3.35 Å)", "Pd": "8 Sc at 2.85 Å, 2 Ga at 3.28 Å and 4 Pd at 3.34 Å", "Ga": "8 Sc at 2.90 Å, 2 Pd at 3.28 Å and 4 Ga at 3.34 Å"}, "lowest_mixture_of_other_formulas": [{"formula": "Sc4Pd3Ga", "space_group": "R-3m", "share_of_atoms": 0.667, "formation_energy_eV_per_atom": -0.851, "structure_is_from": "Alexandria"}, {"formula": "ScGa", "space_group": "Cmcm", "share_of_atoms": 0.333, "formation_energy_eV_per_atom": -0.683, "structure_is_from": "the Materials Project"}], "energy_above_that_mixture_meV_per_atom": 4}, "notes_on_the_results": {"notes": ["Another structure of this formula, one from the Materials Project in space group Fm-3m, lies 13 meV per atom above the crystal.", "No lower state came from starting with parallel spins."]}, "run_times": {"relaxation_and_ground_state": ["The learned potential PET-MAD, first guess at the structure, which DFT may not use (4 atoms): 9 s on 4 vCPUs (Intel Xeon).", "r²SCAN single point, 4 runs (4 atoms): from 6 s (432 k-points, light settings) to 10 s (128 k-points, spin-polarised) on 4 vCPUs (AMD EPYC), summing to 31 s.", "r²SCAN relaxation (4 atoms, 512 k-points, 6 steps): 11 s on 4 vCPUs (AMD EPYC).", "r²SCAN relaxation (4 atoms, 2,744 k-points, 5 steps): 13 s on 16 vCPUs (AMD EPYC).", "r²SCAN single point with band energies (4 atoms, 576 k-points, bands at 269 k-points): 11 s on 4 vCPUs (AMD EPYC).", "Together these used 7.6 vCPU-minutes."]}}